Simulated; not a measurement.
{"material": "amorphous Sb₁₉S₄₃Se₃₈", "nominal_atomic_percent": {"S": 43.0, "Sb": 19.0, "Se": 38.0}, "how_its_cells_were_made": "A learned potential (a NEP) cooled 6 melts of about 100 atoms (starting temperature 1200 K) at 0.7 K/ps, under 0.3 GPa, and another, PET-MAD, annealed them. VASP, in r²SCAN+rVV10 without spin, then relaxed each glass's atoms and volume at 0 K. The melts were cooled under a load, which was chosen to bring six trial glasses near their measured densities. So fast a quench leaves more disorder than a real glass has, and the composition may really crystallise or unmix.", "cell": "Number 5 of 6. One cell's values scatter about the glass's.", "atoms_in_the_cell": {"S": 42, "Sb": 18, "Se": 37}, "structure": {"method": "A learned potential's quench, last relaxed in r²SCAN+rVV10 by our DFT code.", "cubic_cell_side_angstrom": 14.133, "positions_angstrom": {"S": [[7.89, 6.05, 9.69], [9.37, 11.49, 1.22], [8.78, 10.45, 13.61], [13.59, 12.57, 4.86], [11.47, 6.0, 13.37], [1.93, 7.94, 8.74], [4.47, 0.08, 0.63], [1.11, 5.94, 5.79], [9.25, 3.6, 6.95], [10.86, 1.52, 9.62], [10.43, 11.56, 8.68], [3.58, 13.39, 7.35], [5.33, 3.7, 1.16], [13.43, 13.38, 10.91], [11.37, 11.48, 1.21], [0.87, 1.27, 8.64], [13.65, 5.46, 10.38], [5.55, 8.98, 13.36], [4.51, 6.43, 6.33], [7.02, 4.7, 4.06], [11.47, 5.35, 4.77], [8.2, 7.46, 0.66], [4.67, 10.02, 8.16], [11.4, 4.09, 12.64], [1.17, 1.35, 3.48], [9.58, 8.6, 13.66], [8.92, 13.72, 6.67], [5.87, 7.35, 12.27], [7.31, 0.4, 9.59], [9.88, 10.56, 5.32], [13.21, 9.27, 3.42], [3.29, 4.74, 9.38], [3.27, 2.93, 12.97], [4.5, 9.12, 3.77], [3.83, 10.03, 2.02], [1.3, 5.69, 0.2], [5.71, 2.86, 6.93], [9.89, 9.7, 9.47], [10.14, 8.61, 4.84], [5.24, 12.74, 3.74], [0.91, 10.33, 12.11], [11.79, 1.51, 5.25]], "Sb": [[5.04, 3.01, 9.29], [11.31, 2.58, 0.53], [4.18, 6.96, 8.73], [12.76, 0.14, 8.71], [0.24, 6.21, 8.06], [6.96, 4.99, 6.49], [6.08, 1.78, 13.97], [10.85, 5.86, 1.68], [13.3, 10.96, 10.42], [13.45, 3.4, 5.18], [9.79, 2.88, 4.61], [2.02, 13.23, 9.32], [6.29, 12.82, 1.5], [5.36, 2.91, 3.46], [13.32, 14.07, 2.94], [0.9, 11.04, 3.59], [2.97, 4.33, 6.15], [10.84, 5.68, 7.1]], "Se": [[7.38, 5.99, 13.46], [3.25, 4.41, 3.6], [1.19, 1.48, 5.73], [12.78, 4.1, 1.98], [3.76, 11.34, 6.61], [7.1, 13.2, 7.72], [0.58, 12.33, 1.39], [5.89, 12.07, 11.98], [0.53, 11.33, 8.25], [2.13, 2.05, 11.31], [12.84, 3.86, 7.75], [10.05, 13.09, 12.24], [10.31, 1.24, 11.74], [7.75, 9.77, 9.77], [8.27, 0.69, 4.84], [8.9, 7.41, 6.28], [6.65, 9.39, 3.81], [13.33, 8.44, 1.42], [2.07, 2.4, 0.76], [3.71, 12.03, 12.71], [7.78, 0.83, 1.62], [12.52, 7.81, 7.56], [7.06, 4.11, 10.54], [6.71, 9.28, 7.62], [0.32, 1.28, 13.9], [5.51, 14.13, 10.71], [14.12, 2.82, 12.07], [6.92, 11.66, 4.64], [12.07, 12.57, 13.4], [11.48, 11.16, 6.78], [2.88, 10.34, 11.17], [2.05, 6.6, 12.48], [3.63, 8.52, 0.44], [14.1, 7.22, 11.51], [10.03, 5.95, 9.74], [9.18, 3.89, 1.28], [1.22, 7.14, 1.83]]}}, "density": {"method": "The volume that VASP's r²SCAN+rVV10 gave after the learned potential's quench.", "known_error": "It was about 4% under the measured density in 32 chalcogenide glasses and films.", "g_per_cm3": 3.8}, "thermal_conductivity": {"method": "Calculated by the harmonic theory of Allen and Feldman, in r²SCAN+rVV10 without spin, by our plane-wave PAW DFT code. That relaxed the cell's atoms again at its volume, to 0.003 eV/Å, and found its force constants by perturbation theory, at 300 eV and Γ. They were interpolated to 4×4×4 wavevectors, with the long-ranged forces of the Born charges. A mode's diffusivity sums its couplings to the others by the heat flux, and we gave that sum's delta function a Gaussian's standard deviation of 0.45 meV, which is four spacings of the lower half of the modes. The modes have Bose–Einstein statistics, and the structure is frozen at every temperature. Anharmonicity, the long free paths of sound waves, any electrons' heat and a film's interfaces are left out.", "known_error": "It usually reads low, and it failed its check on changes. For about 35 chalcogenide glasses and films at room temperature, it gave a median of about 0.75 of the measured value, and 0.6 to 1.15 for eight in ten. Most bulk selenides read about 0.7, as did Ge₂Sb₂Te₅, the best-measured film, while one laboratory's films and two Te-rich glasses mostly read high. It followed the changes among bulk Ge–Ga–Se glasses, but among like tellurides it did worse than assuming none. Other temperatures are unchecked, and many such glasses soften or crystallise below 600 K.", "at_300_k_w_per_m_k": 0.137, "along_x_y_and_z_at_300_k_w_per_m_k": [0.159, 0.121, 0.132], "by_temperature_w_per_m_k": {"100 K": 0.123, "150 K": 0.131, "200 K": 0.135, "250 K": 0.136, "300 K": 0.137, "400 K": 0.138, "500 K": 0.139, "600 K": 0.139}}, "run_times": ["r²SCAN+rVV10 relaxation, perturbation theory with a field and Allen–Feldman sums in our DFT code (97 atoms): 938 s on 16 vCPUs (AMD EPYC)."]}